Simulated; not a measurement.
{"formula": "Y(CN2)F", "space_group": "P2_1/m", "property": "point defect", "of": {"defect": "Zr on Y's site"}, "method": {"name": "HSE06 supercell at one k-point, with the atoms held where r²SCAN left them after a search in PBEsol, and corrected for its size", "program": "VASP 6.6.1, with our DFT code for the band gap and the permittivities, and pydefect 0.10.1 for the correction"}, "notes": ["Charges from +1 to −1 were calculated, in a supercell of 80 atoms whose images lie 10.5 Å apart. There, at one mean-value k-point, away from Γ, VASP relaxed eleven defect structures with PBEsol, and then, with r²SCAN, the best at each charge that the defect held. A relaxation stops, often at its first step in the second functional, once it is predicted to gain under 4 meV more in the first or 8 meV in the second, and that gain is counted. One that runs out of steps may have up to 50 meV left. The size correction (after Kumagai and Oba) uses a static permittivity of 8.2 to 13.9 by axis.", "Only the nearest neighbours are listed, so longer bonds may be left out.", "The remaining notes are on the crystal's structure and ground state.", "The gap in r²SCAN is typically 20 to 30% too narrow, by our tests."], "caution": "Some of these results are doubtful; see the notes after them.", "structure": {"cell": {"a": 5.421, "b": 3.504, "c": 6.452, "beta": 97.38}, "sites": [["Y", "2e", 0.1443, 0.25, 0.2687], ["C", "2e", 0.3517, 0.25, 0.8318], ["N", "2e", 0.1381, 0.25, 0.8803], ["N", "2e", 0.5595, 0.25, 0.7831], ["F", "2e", 0.8346, 0.25, 0.4867]], "relaxed_in": "r²SCAN", "starting_structure": "a calculated one from the Alexandria database"}, "values": {"host_band_gap_eV": 4.56, "stable_charges": [1, 0], "transition_levels": [{"charges": "+1/0", "above_valence_band_eV": 3.24, "below_conduction_band_eV": 1.31}]}, "ground_state": {"method": "r²SCAN", "program": "our DFT code", "energy_above_hull_meV_per_atom": 12, "magnetic_order": "none"}, "notes_on_the_results": {"notes": ["VASP then ran HSE06 on three of the defect's structures and on the perfect cell, with the atoms held. Those are the states that were stable in r²SCAN or might become so, with any other spin that lay lowest in PBEsol but that neither of the two could hold, and the hybrid hasn't tested any other charge. The valence-band top is the perfect cell's highest level, moved by r²SCAN's step from its k-point to the true top, and the gap of 4.6 eV is HSE06's by our DFT code.", "As the Fermi level rises through the gap, the defect's charge goes from +1 to 0. (+1/0) lies 3.24 eV above the valence-band top and 1.31 eV below the conduction-band bottom. No negative state was found to be stable in the gap (though the crossing (0/−1) lies only 0.13 eV inside the conduction band).", "Counting from the valence-band top, the study from r²SCAN's energies, in the same gap, has (+1/0) at 3.25 eV; (0/−1) at 4.41 eV.", "At a charge of +1, it has 3 F at 2.25 Å and 5 N at 2.26 to 2.37 Å, where Y had 3 F at 2.32 to 2.35 Å and 5 N at 2.43 to 2.50 Å. At a charge of 0, with one unpaired electron and 82% of the atoms' spin on one Zr, it has 3 F at 2.25 to 2.37 Å and 5 N at 2.35 Å, where Y had 3 F at 2.32 to 2.35 Å and 5 N at 2.43 to 2.50 Å.", "Where Zr has a partly filled d or f shell, its levels are less sure, since its structures and spins come from semilocal functionals, and a hybrid too can misplace such a shell. At a charge of −1 the extra electrons spread widely from each of the search's usual starting structures that settled in PBEsol, whose conduction band lies too low. So four distorted starting structures were relaxed again at a k-point where that band lies 0.25 eV higher. The lowest structure that kept those electrons localised was relaxed in r²SCAN at the usual k-point, and kept them there too.", "HSE06 often makes so wide a gap too narrow, by a few tenths of an eV or, in the widest, by over 2 eV, so levels may lie further from one edge or both than is given, and one just inside the true gap may be missed."], "on_the_method": {"known_error": "Twenty donors' levels were 0.13 eV from measured ones on average, but the eight deeper than 0.1 eV were 0.3 off and the worst 1.2."}}, "run_times": {"this_property": ["Our DFT code, r²SCAN single point (10 atoms, 80 k-points): 6 s on 4 vCPUs (Intel Xeon).", "Our DFT code, HSE06 single point with band energies (10 atoms, 48 k-points, bands at 1 k-point): 19 s on 16 vCPUs (AMD EPYC).", "Our DFT code, r²SCAN single point with band energies (10 atoms, 160 k-points, bands at 4 k-points): 9 s on 4 vCPUs (Intel Xeon).", "Our DFT code, r²SCAN DFPT Γ-point phonons, permittivity and Born charges with their ground state (10 atoms, 80 k-points, further k-points of its own for the field's response): 14 s on 16 vCPUs (AMD EPYC).", "pydefect, finite-size charge corrections, 14 runs: 2 to 5 s each on 4 vCPUs, summing to 38 s.", "Its runs, timed or not, include those on the perfect crystal, and the semilocal search for the defect's structures."]}}